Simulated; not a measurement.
{"property": "adsorption energy", "adsorbate": "NH3", "adsorbate_name": "ammonia", "adsorbate_formula": "H3N", "surface": "α-cristobalite SiO₂(101) with 4.9 single silanols per nm²", "series": ["Adsorption of the hydrides of C, N, O and F on α-cristobalite SiO₂(101) with 4.9 single silanols per nm², changing the element", "Adsorption of the hydrides of group 15 on α-cristobalite SiO₂(101) with 4.9 single silanols per nm², changing the element", "Adsorption of ammonia and the methylamines on α-cristobalite SiO₂(101) with 4.9 single silanols per nm², changing the number of methyl groups", "Adsorption of ammonia and the primary amines, RNH2, on α-cristobalite SiO₂(101) with 4.9 single silanols per nm², changing the group R", "Adsorption of NHx on α-cristobalite SiO₂(101) with 4.9 single silanols per nm², changing the number of H", "Adsorption of NH3 on hydroxylated crystalline oxides, changing the oxide", "Adsorption of NH3 on hydroxylated SiO₂, changing its form and face", "Adsorption of NH3 on the metals, nitrides and oxides that meet in selective deposition, changing the surface", "Adsorption of NH3 on α-cristobalite SiO₂(101), changing how the surface is ended"], "definition": "The energy of the slab with one adsorbate, less those of the relaxed clean slab and the free adsorbate, so that a negative one means binding. It has no zero-point, thermal or spin–orbit term.", "method": "Plane-wave PAW DFT, with a dipole correction and Gaussian smearing of 0.01 eV, extrapolated to none. r²SCAN+rVV10 relaxed the slabs at a cutoff of 570 eV with the Γ point. rev-vdW-DF2, RPBE-D3, HSE06-D3 and ωB97M-V are self-consistent single points on those structures, at 510 eV (570 for ωB97M-V). D3 is the dftd3 library's, with zero damping for RPBE and Becke–Johnson damping for HSE06. The free adsorbate is in a box, at Γ. The DFT code's cutoffs are the middle of a smooth edge, and its single points have its search for lower electronic states. The slab's runs have no spin, and that with the adsorbate was tested for a magnetic state.", "slab": "The slab was cut from the bulk crystal, with two sheets of tetrahedra. Its lowest layers are held at the bulk's places, and their cut bonds are capped with H. Its top was annealed with the learned potential PET-MAD-S 1.6, and r²SCAN+rVV10 then chose among several forms. Its cell has 64 O, 32 Si and 16 H, and one adsorbate on one side, which is 0.61 per nm².", "search": "The learned potential PET-MAD with D3 and another learned potential proposed poses from 208 starts and 72 further moves. DFT took a few steps in 10 trials, and went on to relax 4. The search was for the whole molecule, and didn't look for its reactions, whose products may lie much lower. Starts were put in contact, so a barrier may lie between the gas and a structure here.", "known_errors": "Against 14 measured energies of small molecules on hydroxylated silica, r²SCAN+rVV10 failed our check. It missed them by 0.51 eV on average (95% of their mean), mostly binding too strongly, and changes between like cases by 0.30 eV (326%). The other methods' errors in the energies were 83% in rev-vdW-DF2, 78% in RPBE-D3, 101% in HSE06-D3 and 93% in ωB97M-V. All but one of those cases set a powder against the best site of a small patch of glass, which has deep hollows and strained Si. They leave out additions across a Si–O bond, by a rule made after the first results. On quartz, the one crystal, r²SCAN+rVV10's error was 5%. In 76 adsorptions of molecules on silicon and, less often, its oxide and nitride, mostly weak ones, the mean differences from our values corrected to CCSD(T) were 8% (0.05 eV) for r²SCAN+rVV10, 10% for rev-vdW-DF2, 12% for ωB97M-V, 15% for RPBE-D3 and 17% for HSE06-D3. In 70 random cases, two searches that were at least as thorough as this one differed by over 0.05 eV in five (by up to 1.2 eV, or about 50%), and in a sixth only one of them found a minimum with the molecule whole. So a lower structure is missed in a few per cent or more. In 25 cases, 1.3 to 2 times the area moved the energy by 0.02 eV on average (1%), and 0.19 at most. In 27 cases on nine crystalline faces, a slab half as thick again moved it by 0.01 eV on average (1%) and 0.08 at most, but on rutile TiO₂(110) the thickness moved it by up to 0.3 eV (12%).", "adsorption_energy_eV": {"r²SCAN+rVV10": -0.72, "rev-vdW-DF2": -0.7, "RPBE-D3": -0.67, "HSE06-D3": -0.71, "ωB97M-V": -0.63}, "agreement": "The 5 functionals agree on the sign. They span 0.09 eV, or 12% of r²SCAN+rVV10's value.", "log10_of_the_desorption_rate_per_s": {"about": "Only an estimate, which takes the binding energy for the barrier. Its prefactor of 1e15 per second is assumed, and could be off by two or three powers of ten. Each 0.1 eV of error in the energy is about another, and r²SCAN+rVV10 mostly binds too strongly, so the true rate is probably higher, and may lie outside the range. A reaction may come first.", "150 °C": {"r²SCAN+rVV10": 6, "range_over_the_functionals": [6, 7]}, "300 °C": {"r²SCAN+rVV10": 9, "range_over_the_functionals": [9, 9]}}, "in_r²SCAN+rVV10": {"geometry": {"about": "A bond here is a distance within 0.4 Å of the sum of two covalent radii, or 0.3 Å with H.", "binding": "No atom of it is within bonding distance of the surface. It donates 1 hydrogen bond and accepts 1 hydrogen bond.", "hydrogen_bonds_ang": [{"surface O–H···N": 1.61}, {"adsorbate N–H···O": 2.23}], "height_of_its_lowest_N_over_the_outermost_O_ang": 1.34, "its_most_changed_bonds_free_and_adsorbed_ang": {"N–H": [[1.013, 1.018], [1.013, 1.015], [1.013, 1.013]]}, "largest_move_in_the_slab_but_for_H_ang": {"O": 0.27}, "shortest_distance_to_its_periodic_images_ang": 11.37}, "parts_of_the_energy_eV": {"straining_the_slab": 0.27, "straining_the_adsorbate": 0.0, "joining_the_two_in_those_shapes": -0.99}, "rVV10's_term_within_the_whole_eV": -0.08, "bader_charges_e": {"net_on_the_adsorbate's_atoms": 0.09, "at_its_closest_bonds_before_and_after": {"surface H (which had bonds to 1 O)": [0.62, 0.64], "adsorbate N (which had bonds to 3 H)": [-1.05, -1.1], "adsorbate H (which had bonds to 1 N)": [0.35, 0.42], "surface O (which had bonds to 1 H and 1 Si)": [-1.45, -1.45]}}, "dipole_of_the_free_adsorbate_debye": 1.5, "shift_of_the_vacuum_level_on_adsorption_eV": -0.35, "vibrations": {"about": "Harmonic and unscaled. The slab is fixed. Modes against the surface are rough, and those under 100 cm⁻¹ aren't listed.", "free_per_cm": [3594, 3594, 3467, 1668, 1667, 1039], "adsorbed_per_cm": [3584, 3542, 3433, 1676, 1658, 1189, 498, 468, 248, 196, 126], "change_of_zero_point_energy_on_adsorption_eV": 0.1}, "other_relaxed_structures": [{"binding": "No atom of it is within bonding distance of the surface. It accepts 1 hydrogen bond.", "energy_from_the_same_zero_eV": -0.68}], "structure": {"about": "In Å, from the slab's nearest atom, with z along the outward normal.", "cell_ang": [[12.857, 0.0, 0.0], [-2.052, 12.692, 0.0], [0.0, 0.0, 25.0]], "adsorbate": ["N 1.34 -0.43 0.79", "H 1.26 -0.41 1.80", "H 1.68 -1.35 0.53", "H 2.06 0.23 0.54"], "nearest_atoms_of_the_slab": ["H 0.00 0.00 0.00", "O 3.06 -2.77 -0.50", "O -0.81 0.27 -0.57", "H 2.82 -3.71 -0.46", "O 1.87 -1.27 -2.32", "H -0.82 -2.18 -0.76", "Si 3.21 -2.11 -1.97", "O -0.56 -3.09 -0.88", "O 0.73 2.05 -1.89", "Si -0.53 1.03 -1.96", "O 4.45 -1.07 -1.91", "O 3.25 2.25 -2.58"]}}, "orbital_levels_from_the_vacuum_eV": {"about": "A thin slab's edges differ from a thick crystal's, and may be those of either face. An empty level within 1.2 eV of the vacuum is left out.", "r²SCAN+rVV10": {"clean_slab_over_the_whole_zone": {"highest_filled": -8.31, "lowest_empty": -1.59}, "free_adsorbate": {"highest_filled": -6.49}, "with_the_adsorbate_on_the_mesh": {"highest_filled": -7.65, "lowest_empty": -1.27, "shares_of_those_on_the_adsorbate": [0.59, 0.06]}}, "HSE06": {"clean_slab_over_the_whole_zone": {"highest_filled": -9.17, "lowest_empty": -1.4}, "free_adsorbate": {"highest_filled": -7.36}, "with_the_adsorbate_on_the_mesh": {"highest_filled": -8.47, "shares_of_those_on_the_adsorbate": [0.62]}}}, "runs_below": "They are those on the slab with its adsorbate, and any that ran out of memory. The references' had like inputs, and are left out with their warnings. The first steps were stopped after six on purpose, which the DFT code can call a failure.", "run_times": ["relaxations with a learned potential, and not DFT, 2 runs (116 atoms): 2 to 26 s each on one shared H100.", "anneals by molecular dynamics, and relaxations with a learned potential, and not DFT (116 atoms): 40 s on one shared H100.", "search for poses with the learned potential PET-MAD-S 1.6.0 and D3 (116 atoms): 1,156 s on 16 vCPUs (AMD EPYC).", "r²SCAN+rVV10 first steps from several poses in the DFT code, 3 runs (116 atoms): 99 to 186 s each on 8 vCPUs (AMD EPYC).", "r²SCAN+rVV10 relaxation, 4 runs (116 atoms): 78 to 164 s each on 8 vCPUs (AMD EPYC).", "r²SCAN+rVV10 forces at displaced structures, for vibrations, in the DFT code (116 atoms): 475 s on 8 vCPUs (AMD EPYC).", "r²SCAN+rVV10 single point, 2 runs (116 atoms): 66 to 112 s each on 8 vCPUs (AMD EPYC).", "rev-vdW-DF2 and RPBE single points (116 atoms): 27 s on 8 vCPUs (AMD EPYC).", "HSE06 single point (116 atoms): 13 s on one H200.", "ωB97M-V single point (116 atoms): 23 s on one H200."]}